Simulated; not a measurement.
{"formula": "V5Mo5Cr2", "space_group": "C2/m", "property": "relaxed structure and formation energy", "method": {"name": "r²SCAN", "program": "dft", "known_error": "On magnetic metals in our tests, it missed measured formation enthalpies by 0.08 eV per atom and volumes by 2% on average. Its competing phases and elements may have used any of our builds. Put on one zero, their energies agreed within 0.13 meV per atom in nine of ten, but about one magnetic run in fifty ended in another state."}, "notes": ["A learned potential took the relaxation's first steps, and DFT finished it. No distortion of lower symmetry was looked for, except any that an order of spins or orbitals brings, so the crystal may be unstable against one.", "The hull is built from a list of measured and predicted phases of these elements, in the same method. Most of those were relaxed by a learned potential and then loosely by DFT, which in a few left the potential's cell as it was.", "In our tests the cohesive energies of 22 transition metals missed by 0.4 eV per atom on average, and a compound carries its elements' errors in proportion.", "The states at the Fermi level are averaged over about 0.1 eV.", "A label such as V1 counts that element's sites, in the structure's order.", "The formation energy is relative to bcc V, bcc Mo and antiferromagnetic bcc Cr.", "Our list of phases has no other structure of this formula, so none was compared.", "r²SCAN puts the magnetic metals Cr, Fe and Co too low in energy beside many of their compounds, so one that has been made can seem unstable, most of all where that element is among its competing phases. In our tests, the formation energies of CoSb, Co₂P, Zr₂Co, HfCo₂, FeGe, FeSi and Cr₃Si lay about 0.1 to 0.2 eV per atom above measured ones, but those of Pt's alloys with Cr or Fe (CrPt₃, FePt, FePt₃ and Fe₃Pt) lay about as far below.", "r²SCAN can give a metal moments that are too large, or that the real one lacks, and can choose the wrong order."], "structure": {"cell": {"a": 9.112, "b": 4.263, "c": 9.143, "beta": 109.75}, "sites": [["V", "2a", 0, 0, 0], ["V", "4i", 0.1625, 0, 0.5021], ["V", "4i", 0.2537, 0, 0.2546], ["Mo", "2d", 0, 0.5, 0.5], ["Mo", "4i", 0.3312, 0, 0.9986], ["Mo", "4i", 0.4144, 0, 0.7475], ["Cr", "4i", 0.0799, 0, 0.7494]], "relaxed_in": "r²SCAN", "before_relaxation": {"source": "a calculated one from the Alexandria database", "space_group": "C2/m", "cell": {"a": 9.145, "b": 4.291, "c": 9.173, "beta": 109.51}, "sites": [["V", "2a", 0, 0, 0], ["V", "4i", 0.1629, 0, 0.5015], ["V", "4i", 0.2531, 0, 0.254], ["Mo", "2d", 0, 0.5, 0.5], ["Mo", "4i", 0.3312, 0, 0.9988], ["Mo", "4i", 0.4146, 0, 0.7476], ["Cr", "4i", 0.0803, 0, 0.7491]]}}, "values": {"formation_energy_eV_per_atom": -0.039, "energy_above_hull_meV_per_atom": 70, "cohesive_energy_eV_per_atom": 4.91, "band_gap_eV": 0.0, "states_at_fermi_level_per_eV_per_atom": 0.64, "unenhanced_sommerfeld_coefficient_mJ_per_K2_per_mol_of_atoms": 1.52, "density_g_per_cm3": 8.33, "volume_Å3_per_atom": 13.93, "magnetic_order": "antiferromagnetic", "kind_of_order_is_decided_in_this_method": true, "net_moment_μB_per_formula_unit": 0.0, "dimensions_of_bonding": 3, "is_polar": false, "nearest_neighbours_Å": {"V–Mo": 2.58, "V–Cr": 2.59, "Mo–Mo": 2.6, "Mo–Cr": 2.61}, "neighbours": {"V1": "10 Mo (4 at 2.63, 2 at 3.02 and 4 at 3.04 Å), 2 Cr at 2.63 Å and 2 V at 2.67 Å", "V2": "6 Mo (3 at 2.59 to 2.61 and 3 at 3.03 to 3.08 Å), 2 Cr at 2.59 and 2.61 Å and 6 V at 2.66 to 2.99 Å", "V3": "7 Mo (4 at 2.58 to 2.66 and 3 at 3.03 to 3.05 Å), 3 Cr (2 at 2.62 and 1 at 3.03 Å) and 4 V (1 at 2.66, 1 at 2.67 and 2 at 2.99 Å)", "Mo1": "8 V (2 at 2.58, 4 at 2.59 and 2 at 3.08 Å), 2 Mo at 2.63 Å and 4 Cr at 3.02 Å", "Mo2": "5 Mo (4 at 2.60 to 2.67 and 1 at 3.07 Å), 6 V (3 at 2.63 to 2.66 and 3 at 3.02 to 3.05 Å) and 3 Cr (1 at 2.63 and 2 at 3.04 Å)", "Mo3": "3 Cr (2 at 2.61 and 1 at 3.05 Å), 8 V (3 at 2.61 to 2.62 and 5 at 3.03 to 3.04 Å) and 3 Mo (1 at 2.63, 1 at 2.65 and 1 at 2.67 Å)", "Cr": "6 V (5 at 2.59 to 2.63 and 1 at 3.03 Å) and 8 Mo (3 at 2.61 to 2.63 and 5 at 3.02 to 3.05 Å)"}, "lowest_mixture_of_other_formulas": [{"formula": "VMo", "space_group": "Pm-3m", "share_of_atoms": 0.833, "formation_energy_eV_per_atom": -0.13, "structure_is_from": "OQMD"}, {"formula": "Cr", "share_of_atoms": 0.167}], "energy_above_that_mixture_meV_per_atom": 70}, "run_times": {"relaxation_and_ground_state": ["The learned potential PET-OMat, first guess at the structure, which DFT may not use (12 atoms): 9 s on 4 vCPUs (Intel Xeon).", "r²SCAN single point, 3 runs (12 atoms): from 16 s to 21 s (both of those: 64 k-points, spin-polarised) on 4 vCPUs (AMD EPYC), summing to 54 s.", "r²SCAN single point, 7 runs: from 12 s (12 atoms, 192 k-points, spin-polarised, light settings) to 74 s (24 atoms, 300 k-points, spin-polarised) on 16 vCPUs (AMD EPYC), summing to 3.8 min.", "r²SCAN relaxation, 6 runs: from 10 s (12 atoms, 240 k-points, 5 steps) to 3.1 min (24 atoms, 300 k-points, spin-polarised, 6 steps) on 16 vCPUs (AMD EPYC), summing to 9.8 min.", "r²SCAN single point, 2 runs (12 atoms, 192 k-points, spin-polarised, light settings): 43 to 53 s each on 16 vCPUs (AMD EPYC).", "r²SCAN single point with band energies (24 atoms, 300 k-points, bands at 216 k-points, spin-polarised): 2.0 min on 16 vCPUs (AMD EPYC).", "Together these used 4.7 vCPU-hours."]}}